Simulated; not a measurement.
{"formula": "GaAl3N4", "space_group": "P-43m", "property": "Raman spectrum", "method": {"name": "harmonic modes at Γ, from force constants, Born charges and Raman tensors by perturbation theory in r²SCAN, with Placzek's formula for a powder's areas at 532 nm and 300 K, off resonance", "program": "The DFT code for the Raman tensors for the vibrations, the Born charges and the permittivity for the crystal's structure, with our own scripts for the modes, their symmetries and their areas", "known_error": "In our tests on 40 insulators, half of 110 measured Raman lines were met within 1.4%, and nine in ten within 7%; the line of largest area was the one that is measured strongest in 8 of 10 crystals (whose spectra we took from memory), and no efficiency was set against a measured one."}, "notes": ["Strongest means of largest area. Widths aren't calculated, and a narrow line may stand taller.", "Only a few kinds of bond are examined in naming a mode's motion, so it may also stretch others.", "Stability away from Γ wasn't calculated.", "The remaining notes are on the crystal's structure and ground state.", "The gap in r²SCAN is typically 20 to 30% too narrow, by our tests."], "caution": "Some of these results are doubtful; see the notes after them.", "values": {"lines_allowed_by_symmetry": 6, "strongest_line_cm-1": 708, "strongest_line_percent_of_area": 35, "strongest_line_efficiency_1e-9_per_cm_per_sr": 38, "total_efficiency_1e-9_per_cm_per_sr": 110, "lines": [{"frequency_cm-1": 254, "symmetry": "T2", "area_percent_of_strongest": 8, "kinetic_energy_and_motion": "Ga 53%, Al 33%"}, {"frequency_cm-1": 535, "symmetry": "T2", "area_percent_of_strongest": 63, "kinetic_energy_and_motion": "Al 65%, N 23%"}, {"frequency_cm-1": 623, "symmetry": "T2", "area_percent_of_strongest": 91, "kinetic_energy_and_motion": "N 64%, Al 35%; stretches Ga–N and Al–N"}, {"frequency_cm-1": 671, "symmetry": "T2", "area_percent_of_strongest": 23, "kinetic_energy_and_motion": "N 72%, Al 28%; stretches Al–N"}, {"frequency_cm-1": 708, "symmetry": "A1", "area_percent_of_strongest": 100, "kinetic_energy_and_motion": "N 100%; stretches Ga–N"}, {"frequency_cm-1": 724, "symmetry": "E", "area_percent_of_strongest": 3, "kinetic_energy_and_motion": "N 100%; stretches Al–N"}], "optical_modes_by_where_symmetry_allows_them": {"Raman": "A1 + E", "Raman and infrared": "4T2", "neither Raman nor infrared": "2T1"}, "mean_electronic_permittivity": 4.53}, "structure": {"cell": {"a": 4.401}, "sites": [["Ga", "1a", 0, 0, 0], ["Al", "3c", 0, 0.5, 0.5], ["N", "4e", 0.2555, 0.2555, 0.2555]], "relaxed_in": "r²SCAN", "starting_structure": "a calculated one from the Open Quantum Materials Database"}, "ground_state": {"method": "r²SCAN", "program": "dft", "energy_above_hull_meV_per_atom": 20, "magnetic_order": "none"}, "notes_on_the_results": {"notes": ["The line at 623 cm⁻¹ is 91% as strong as the strongest, so a small error could make them change places.", "In the vibration at 708 cm⁻¹, with the largest move of an atom taken as 0.1 Å, the first-order changes of length include +0.03 Å for Al–N (1.89 Å long) and −0.10 Å for Ga–N (1.95 Å long).", "Polar modes are given at their transverse frequencies, with only the Raman area that is scattered within about 15 cm⁻¹ of those. Their longitudinal and oblique waves scatter at other frequencies, up to 874 cm⁻¹, and are left out of the lines, the total and the shares.", "The structure was relaxed with older ones. The vibrations, the Born charges and the permittivity have the older ones too.", "The remaining notes are on the crystal's structure and ground state.", "Another structure of this formula, one from Alexandria in space group Pmn2_1, lies 18 meV per atom below the crystal."]}, "run_times": {"this_property": ["r²SCAN DFPT Γ-point phonons, permittivity and Born charges with their ground state (8 atoms, 5×5×5 k-mesh, further k-points of its own for the field's response): 20 s on 4 vCPUs (AMD EPYC).", "r²SCAN DFPT Raman tensors and χ⁽²⁾ with their ground state (8 atoms, 4×4×4 k-mesh, further k-points of its own for the field's response): 24 s on 16 vCPUs (Intel Xeon).", "Together these used 7.8 vCPU-minutes."]}}